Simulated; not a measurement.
{"formula": "CsAuBr3", "space_group": "I4/mmm", "property": "the band gap in LAK, TASK, mTASK or HLE17, semilocal stand-ins for a hybrid", "method": {"name": "a meta-GGA made for gaps, starting from the crystal as relaxed in r²SCAN+rVV10", "program": "VASP 6.6.1", "settings": {"functional": "HLE17"}, "run_in": "HLE17", "in_general": "Each meta-GGA is self-consistent on the ground state's structure and magnetic order, without spin–orbit coupling. In our tests against measured gaps, mean errors for s–p semiconductors and wide-gap insulators were: TASK +0.1 and −0.5 eV, mTASK +0.4 and +0.5, LAK −0.2 and −2.4, HLE17 −0.3 and −1.7, and r²SCAN −0.6 and −2.5. All were low for oxides with empty d shells, and TASK averaged −0.7 in oxides and fluorides. VASP gives the levels, and our own scripts find the band edges. Any check in GPAW calls Libxc through a wrapper of our own for LAK and HLE17, and makes some of its PAW files afresh.", "caveats": ["HLE17's authors scaled its exchange and correlation empirically, partly to match semiconductors' measured band gaps, and this crystal may have been among those used."]}, "structure": {"cell": {"a": 7.677, "c": 11.26}, "sites": [["Cs", "4d", 0, 0.5, 0.25], ["Au", "2a", 0, 0, 0], ["Au", "2b", 0, 0, 0.5], ["Br", "4e", 0, 0, 0.2174], ["Br", "8h", 0.2704, 0.2704, 0]], "relaxed_in": "r²SCAN+rVV10", "starting_structure": "a calculated one from the Materials Project"}, "values": {"band_gap_in_HLE17_in_eV": 0.29, "excess_of_the_least_direct_gap_over_the_band_gap_in_HLE17_in_eV": 0.05}, "notes_on_the_results": {"notes": ["Band gap in HLE17, by VASP, on the structure that r²SCAN+rVV10 gave: 0.29 eV, indirect, from a point near k = (0.38, 0, 0.02) to a point near k = (0.5, 0, 0.13). At their nearest, the two edges' k-points lie 0.11 Å⁻¹ apart. The least direct gap is 0.34 eV, at a point near k = (0.45, 0, 0.05). Here k is in the reciprocal axes of the conventional cell.", "Band gap in r²SCAN+rVV10 itself, by our DFT code in the ground state: 0.42 eV, indirect, from a point near k = (0.4, 0, 0) to a point near k = (0.49, 0, 0.08)."]}, "run_times": {"this_calculation": ["VASP, HLE17 ground state and band-edge search (10 atoms, 75 k-points): 5.7 min on 16 vCPUs (AMD EPYC)."]}}